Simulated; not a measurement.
{"formula": "BaSrSiO4", "space_group": "P2_1/m", "property": "spin–orbit splittings at the band edges", "method": {"name": "r²SCAN with spin–orbit coupling", "program": "dft", "known_error": "In our tests on 11 semiconductors with no atom heavier than tellurium, r²SCAN's split-off energies were typically 5% under the measured ones (in Carrier and Wei, arXiv:cond-mat/0403409), while its gaps are usually too narrow, and its spin splittings have had only one test against measurement (Sakano et al., arXiv:1205.3005)."}, "notes": ["The bands, and so the gap, were made self-consistent with spin–orbit coupling, with no atom moved.", "The crystal has an inversion, which with time reversal keeps every level twofold, so no band's spins are split.", "Coordinates of k are in the reciprocal axes of the conventional cell.", "The remaining notes are on the crystal's structure and ground state.", "The gap in r²SCAN is typically 20 to 30% too narrow, by our tests."], "caution": "The crystal's structure or ground state is in some doubt; see the notes after the results.", "structure": {"cell": {"a": 5.589, "b": 5.797, "c": 7.3, "beta": 109.53}, "sites": [["Ba", "2e", 0.1864, 0.25, 0.4212], ["Sr", "2e", 0.3058, 0.25, 0.974], ["Si", "2e", 0.7273, 0.25, 0.8012], ["O", "2e", 0.8802, 0.25, 0.0357], ["O", "2e", 0.9228, 0.25, 0.6768], ["O", "4f", 0.4606, 0.5249, 0.2514]], "relaxed_in": "r²SCAN", "starting_structure": "a calculated one, made by putting other elements into a structure from the Materials Project or the Crystallography Open Database and relaxing it with the learned potential PET-OMat"}, "values": {"r²SCAN_gap_without_the_coupling_eV": 5.38, "r²SCAN_gap_with_the_coupling_eV": 5.38, "valence_top_at": "near k = (0.29, 0, −0.33)", "conduction_bottom_at": "Γ", "valence_spin_splitting_meV": 0, "valence_spin_splitting_coefficient_α_eV_Å": 0, "conduction_spin_splitting_meV": 0, "conduction_spin_splitting_coefficient_α_eV_Å": 0}, "ground_state": {"method": "r²SCAN", "program": "dft", "energy_above_hull_meV_per_atom": 67, "magnetic_order": "none"}, "notes_on_the_results": {"notes": ["Without the coupling, neither edge is a threefold level that lies clear of the other bands, so no split-off energy is given.", "The remaining notes are on the crystal's structure and ground state.", "The crystal lies 67 meV per atom above another structure of this formula, one built by analogy with a form of SrPbSiO₄, in space group P2_12_12_1."]}, "run_times": {"this_property": ["r²SCAN+SOC single point with band energies (14 atoms, 48 k-points, with a search for the band edges over many further k-points): 10 s on 16 vCPUs (AMD EPYC)."]}}